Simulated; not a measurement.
{"title": "The residual resistivity of amorphous Mo72Si18O10", "composition, at.%": {"Mo": 72.1, "Si": 17.9, "O": 10.0}, "series": ["The residual resistivity of amorphous Mo–Si–O with Mo:Si about 4:1", "The residual resistivity of amorphous Mo–Si–O with about 10 at.% O"], "method": "The Kubo–Greenwood formula, summed by our own script on the levels and velocities of plane-wave PAW DFT in VASP 6.6.1, in r²SCAN, PBEsol and LDA, all on structures that PBEsol relaxed at 520 eV on 2×2×2 k-points. Each method has one self-consistent run on each cell, on 8 other inequivalent k-points, at 400 eV, with a Gaussian smearing of 0.1 eV and the PBE PAW datasets O, Si and Mo. The runs have no spin, and no moments were tried. A periodic cell conducts perfectly by itself, so each one's conductivity, as a mean over directions, was summed with an added scattering rate η of 0.1 to 0.5 eV (a Lorentzian's half width), and fitted to 1/(ρ + aη) + cη. The result is the cells' mean ρ, and the extrapolation is our own. The atoms are at rest, so it leaves out phonons, as well as grain boundaries, surfaces, spin–orbit coupling and localisation beyond the cell.", "structures found by": "Three glasses of 140 atoms in a cube were quenched on the learned potential PET-MAD-XS, which has no spin, with every mass set to 40 u. Each random packing was held at 4200 K for 4 ps, cooled to 1260 K at a fixed volume, in 20 ps, and then further at zero pressure. The learned potential PET-MAD relaxed its atoms, and PBEsol then relaxed those and its volume. That is a far faster quench than any real one, and a deposited film may be less dense, differently ordered, partly crystalline or of several phases.", "our tests": "We haven't tested the size of the glass's cell, or the speed of its quench.", "lab check": "This method missed its lab check on glasses. r²SCAN (or PBEsol, for one with moments) was off by a factor of 1.5 on average, where our limit for passing is 1.35, against the measured resistivities of 14 amorphous alloys of transition metals with Si, Al or N. It was too low for 12 of them, and sevenfold too low for the richest in Si. It also put two of Ti with Si in the wrong order, among three pairs that differ only in composition. All were of two elements, only one had N, and none had Cu, Ru, Rh, Ir, B, C, O or two transition metals.", "results": {"r²SCAN": {"the residual resistivity, in µΩ·cm": 155, "the same from each cell alone, µΩ·cm": [143, 163, 157], "the same from η of 0.2 to 0.6 eV, µΩ·cm": 152, "states at the Fermi level, per eV and atom": 0.61}, "PBEsol": {"the residual resistivity, in µΩ·cm": 147, "the same from each cell alone, µΩ·cm": [137, 156, 149], "the same from η of 0.2 to 0.6 eV, µΩ·cm": 145, "states at the Fermi level, per eV and atom": 0.66}, "LDA": {"the residual resistivity, in µΩ·cm": 146, "the same from each cell alone, µΩ·cm": [136, 154, 148], "the same from η of 0.2 to 0.6 eV, µΩ·cm": 144, "states at the Fermi level, per eV and atom": 0.67}}, "the methods' range, as % of their mean": 6, "each element's rough share of the states at the Fermi level within the atoms' spheres, in r²SCAN, %": {"Mo": 97, "Si": 2, "O": 2}, "the relaxed cells, in PBEsol": {"density, g/cm³": 8.83, "shortest and typical distance from an atom of the first element to the nearest of the second, Å": {"O–O": [2.36, 2.57], "O–Si": [2.14, 3.18], "O–Mo": [1.98, 2.03], "Si–Si": [2.42, 3.1], "Si–Mo": [2.38, 2.46], "Mo–Mo": [2.38, 2.57]}}, "the first cell": {"vectors, Å": [[12.576, 0.0, 0.0], [0.0, 12.576, 0.0], [0.0, 0.0, 12.576]], "atoms, Å": [["O", 3.06, 4.06, 9.71], ["O", 5.5, 4.44, 10.07], ["O", 9.86, 10.92, 9.07], ["O", 10.84, 8.31, 10.98], ["O", 5.73, 4.76, 7.6], ["O", 0.4, 6.14, 3.22], ["O", 2.63, 2.54, 4.11], ["O", 9.37, 10.61, 11.73], ["O", 0.12, 1.26, 6.43], ["O", 5.16, 3.77, 3.89], ["O", 0.7, 4.11, 1.75], ["O", 4.46, 1.15, 2.46], ["O", 2.18, 2.28, 1.58], ["O", 3.42, 11.34, 3.02], ["Si", 9.9, 1.75, 8.35], ["Si", 7.37, 10.91, 7.68], ["Si", 7.36, 7.37, 7.32], ["Si", 7.64, 1.29, 1.76], ["Si", 1.64, 1.59, 9.69], ["Si", 8.83, 9.12, 5.54], ["Si", 6.21, 12.48, 10.87], ["Si", 1.32, 6.07, 12.4], ["Si", 8.52, 0.55, 4.77], ["Si", 4.43, 7.85, 10.36], ["Si", 0.07, 10.03, 4.37], ["Si", 1.2, 9.48, 9.25], ["Si", 3.01, 12.09, 12.46], ["Si", 5.95, 8.64, 1.29], ["Si", 10.48, 4.01, 2.02], ["Si", 4.62, 0.6, 8.04], ["Si", 1.63, 8.53, 0.31], ["Si", 9.27, 1.4, 10.75], ["Si", 12.27, 0.24, 0.32], ["Si", 11.85, 3.35, 4.63], ["Si", 4.78, 5.15, 0.55], ["Si", 4.33, 2.65, 12.17], ["Si", 11.36, 6.86, 6.55], ["Si", 0.53, 3.36, 8.13], ["Si", 8.78, 5.41, 10.53], ["Mo", 3.89, 7.52, 0.33], ["Mo", 9.09, 6.3, 2.78], ["Mo", 11.3, 6.13, 11.07], ["Mo", 10.68, 1.5, 5.84], ["Mo", 4.43, 7.88, 3.17], ["Mo", 4.0, 1.51, 5.53], ["Mo", 11.86, 10.93, 8.65], ["Mo", 6.58, 6.25, 1.68], ["Mo", 8.23, 3.32, 9.33], ["Mo", 5.65, 2.38, 9.95], ["Mo", 12.15, 4.01, 0.02], ["Mo", 9.08, 9.36, 2.47], ["Mo", 5.55, 10.09, 11.68], ["Mo", 11.27, 5.64, 4.16], ["Mo", 0.89, 11.91, 10.79], ["Mo", 7.4, 0.7, 8.76], ["Mo", 12.13, 0.86, 8.45], ["Mo", 9.1, 12.05, 2.53], ["Mo", 5.19, 10.96, 9.09], ["Mo", 6.7, 4.46, 11.73], ["Mo", 9.52, 6.09, 8.29], ["Mo", 11.62, 8.08, 9.02], ["Mo", 11.25, 9.32, 6.41], ["Mo", 9.66, 11.94, 7.19], ["Mo", 2.61, 4.16, 0.87], ["Mo", 2.56, 5.28, 8.1], ["Mo", 11.77, 6.28, 1.45], ["Mo", 1.85, 7.31, 10.32], ["Mo", 0.88, 1.45, 4.47], ["Mo", 2.89, 6.21, 5.24], ["Mo", 1.97, 6.96, 2.3], ["Mo", 2.04, 0.8, 7.01], ["Mo", 8.08, 12.06, 12.48], ["Mo", 3.56, 9.11, 8.34], ["Mo", 2.13, 9.56, 3.02], ["Mo", 12.43, 5.76, 8.65], ["Mo", 0.69, 7.63, 4.74], ["Mo", 3.4, 8.76, 5.56], ["Mo", 5.89, 9.37, 6.51], ["Mo", 10.53, 4.22, 6.8], ["Mo", 2.98, 9.94, 11.09], ["Mo", 8.98, 6.57, 5.48], ["Mo", 10.73, 11.94, 10.82], ["Mo", 6.6, 2.5, 4.64], ["Mo", 7.23, 2.06, 12.03], ["Mo", 6.86, 5.13, 3.93], ["Mo", 3.92, 5.41, 10.87], ["Mo", 1.49, 4.36, 3.61], ["Mo", 0.52, 5.14, 6.16], ["Mo", 5.29, 0.33, 0.72], ["Mo", 4.9, 10.43, 4.07], ["Mo", 12.28, 12.07, 2.87], ["Mo", 10.68, 8.21, 3.96], ["Mo", 6.67, 10.95, 1.79], ["Mo", 12.44, 9.58, 11.41], ["Mo", 12.22, 9.08, 2.04], ["Mo", 8.3, 2.21, 6.6], ["Mo", 6.56, 8.74, 9.28], ["Mo", 12.28, 11.89, 6.04], ["Mo", 8.02, 10.69, 10.12], ["Mo", 3.9, 10.18, 1.28], ["Mo", 1.5, 7.55, 7.39], ["Mo", 6.65, 5.84, 9.22], ["Mo", 8.04, 9.12, 12.5], ["Mo", 4.62, 4.42, 5.91], ["Mo", 2.52, 0.42, 2.18], ["Mo", 3.4, 2.75, 8.2], ["Mo", 10.9, 3.82, 9.68], ["Mo", 8.04, 3.73, 1.79], ["Mo", 5.76, 6.98, 5.32], ["Mo", 10.45, 1.61, 3.29], ["Mo", 2.23, 3.38, 5.95], ["Mo", 7.16, 8.26, 3.68], ["Mo", 6.49, 7.17, 11.71], ["Mo", 7.55, 4.78, 6.68], ["Mo", 1.31, 10.07, 6.72], ["Mo", 4.52, 6.87, 7.64], ["Mo", 11.94, 1.89, 11.0], ["Mo", 3.88, 11.28, 6.51], ["Mo", 8.88, 6.05, 0.33], ["Mo", 10.1, 1.43, 0.66], ["Mo", 2.43, 11.65, 8.75], ["Mo", 10.28, 11.08, 4.53], ["Mo", 1.21, 4.29, 10.51], ["Mo", 9.58, 3.63, 12.03], ["Mo", 1.72, 1.79, 12.24], ["Mo", 1.12, 10.88, 0.85], ["Mo", 7.47, 10.84, 4.52], ["Mo", 9.22, 3.79, 4.41], ["Mo", 2.18, 11.62, 4.66], ["Mo", 0.11, 2.13, 1.97], ["Mo", 3.82, 0.64, 10.52], ["Mo", 5.93, 2.66, 7.38], ["Mo", 9.15, 9.14, 8.01], ["Mo", 5.52, 3.0, 1.85], ["Mo", 6.31, 12.57, 6.19], ["Mo", 10.68, 10.88, 0.76], ["Mo", 4.18, 5.38, 3.01], ["Mo", 10.52, 8.03, 0.44], ["Mo", 8.92, 7.83, 10.36], ["Mo", 6.11, 0.44, 3.46]]}, "run_times": ["melting and quenching, on the learned potential PET-MAD-XS, 3 runs (140 atoms): 1,333 to 1,372 s each on 4 vCPUs (AMD EPYC).", "relaxations with the learned potential PET-MAD, and not DFT, 3 runs (140 atoms): 15 to 27 s each on 4 vCPUs (Intel Xeon).", "PBEsol relaxation, in VASP, 9 runs (140 atoms): 242 to 3,113 s each on 32 vCPUs (AMD EPYC, Intel Xeon).", "r²SCAN single point with optical matrix elements, in VASP, 3 runs (140 atoms): 1,140 to 1,600 s each on 32 vCPUs (AMD EPYC).", "PBEsol single point with optical matrix elements, in VASP, 3 runs (140 atoms): 661 to 843 s each on 32 vCPUs (Intel Xeon).", "LDA single point with optical matrix elements, in VASP, 3 runs (140 atoms): 540 to 1,125 s each on 32 vCPUs (AMD EPYC, Intel Xeon)."]}